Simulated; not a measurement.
{"formula": "C10H40Mn2N10S6Sn2", "space_group": "P-1", "property": "effective masses", "method": {"name": "r²SCAN+rVV10 without spin–orbit coupling or phonons, as the bare bands' conductivity masses, averaged over each edge's carriers at 300 K", "program": "The DFT code and BoltzTraP2 26.3.1", "known_error": "We have no test on magnets or on bands as narrow as its electrons' and holes', whose masses depend strongly on the functional, and whose real carriers often hop as small polarons."}, "notes": ["A carrier's mass is the harmonic mean over directions.", "The distance to the next band is the least at one k-point, among the states within 0.1 eV of the edge.", "The moments are held in their order, which a real crystal may have lost at 300 K. Another order, even of nearly the same energy, can halve or double a heavy mass.", "Values are capped at 50 mₑ. A heavier mass is only rough, and the interpolation's noise can make it far too light.", "Coordinates of k are in the reciprocal axes of the conventional cell.", "The remaining notes are on the crystal's structure and ground state.", "Without a U, the gap in r²SCAN+rVV10 of a compound with moments on an open d shell can be several times too narrow.", "r²SCAN+rVV10 can choose the wrong magnetic order, or give one to a crystal that really has none."], "caution": "Some of these results are doubtful; see the notes after them.", "structure": {"cell": {"a": 8.962, "b": 9.592, "c": 10.294, "alpha": 115.36, "beta": 94.87, "gamma": 109.19}, "sites": [["N", "2i", 0.0423, 0.336, 0.3612], ["N", "2i", 0.1074, 0.6401, 0.2772], ["N", "2i", 0.2562, 0.218, 0.2011], ["N", "2i", 0.2802, 0.4096, 0.011], ["N", "2i", 0.388, 0.6099, 0.384], ["H", "2i", -0.0094, 0.608, 0.2885], ["H", "2i", 0.0284, 0.1531, 0.4327], ["H", "2i", 0.0354, 0.9261, 0.7622], ["H", "2i", 0.0755, 0.6739, 0.6519], ["H", "2i", 0.105, 0.429, 0.4683], ["H", "2i", 0.1106, 0.6783, 0.198], ["H", "2i", 0.1903, 0.7535, 0.5089], ["H", "2i", 0.2045, 0.1024, 0.1075], ["H", "2i", 0.2403, 0.0804, 0.3198], ["H", "2i", 0.2302, 0.9013, 0.4436], ["H", "2i", 0.2262, 0.4454, 0.9467], ["H", "2i", 0.2589, 0.2864, 0.9437], ["H", "2i", 0.3147, 0.303, 0.4302], ["H", "2i", 0.3793, 0.2615, 0.2108], ["H", "2i", 0.3798, 0.5979, 0.4776], ["H", "2i", 0.4382, 0.8068, 0.3318], ["H", "2i", 0.4819, 0.8775, 0.526], ["H", "2i", 0.4804, 0.6431, 0.1294], ["H", "2i", 0.4923, 0.597, 0.3605], ["H", "2i", 0.4881, 0.5264, 0.8645], ["Mn", "2i", 0.1537, 0.403, 0.193], ["Sn", "2i", 0.3334, 0.8153, 0.9225], ["C", "2i", 0.0544, 0.179, 0.3411], ["C", "2i", 0.2257, 0.1931, 0.3293], ["C", "2i", 0.2265, 0.7769, 0.419], ["C", "2i", 0.3963, 0.7781, 0.4179], ["C", "2i", 0.4583, 0.5102, 0.0627], ["S", "2i", 0.1045, 0.7817, 0.021], ["S", "2i", 0.3032, 0.5759, 0.7014], ["S", "2i", 0.4114, 0.0633, 0.8825]], "relaxed_in": "r²SCAN+rVV10", "starting_structure": "a measured one from the Crystallography Open Database"}, "values": {"electron_mass_mₑ": 7.1, "electron_masses_by_direction_mₑ": {"at 10° from the normal to the bc plane": 4.9, "at 8° from b": 5.9, "at 8° from the normal to the ab plane": 21}, "electron_density_of_states_mass_mₑ": 6.7, "effective_density_of_conduction_states_at_300_K_per_cm3": 4.3e+20, "conduction_bottom_at": "zone-boundary point k = (0, 0.5, −0.5)", "distance_to_the_next_conduction_band_of_its_spin_eV": 0.04, "hole_mass_mₑ": "over 50", "hole_masses_by_direction_mₑ": {"at 9° from b": "over 50", "at 13° from the normal to the bc plane": "over 50", "at 6° from the normal to the ab plane": "over 50"}, "hole_density_of_states_mass_mₑ": 22, "effective_density_of_valence_states_at_300_K_per_cm3": 2.6e+21, "valence_top_at": "zone-boundary point k = (0.5, −0.5, 0.5)", "distance_to_the_next_valence_band_of_its_spin_eV": 0.0}, "ground_state": {"method": "r²SCAN+rVV10", "program": "dft", "energy_above_hull_meV_per_atom": 64, "magnetic_order": "antiferromagnetic"}, "notes_on_the_results": {"notes": ["Holes, whose edge lies at the zone-boundary point k = (0.5, −0.5, 0.5): 120 mₑ at 9° from b, 220 at 13° from the normal to the bc plane and 910 at 6° from the normal to the ab plane, with a harmonic mean of 220. Their density-of-states mass, with all bands and valleys, is 22.1 mₑ. At the edge's own wavevector, the next band of its spin lies 0.03 eV lower. Among the states within 0.1 eV of the edge, that vertical distance falls to zero.", "HSE06 puts the valence top at zone-boundary point k = (0, 0.5, −0.5), so the holes' masses may differ from these.", "The gap of these bands, 1.88 eV, is well under HSE06's, 3.20, so their edges may be other states than the real ones, or have other shapes."]}, "run_times": {"this_property": ["r²SCAN+rVV10 single point with band energies, 5 runs (70 atoms, 64 k-points, spin-polarised): from 86 s (bands at 1 k-point) to 7.2 min (bands at 320 k-points) on 16 vCPUs, summing to 24 min.", "BoltzTraP2, band interpolation and Boltzmann transport (70 atoms, 8 bands, 297 irreducible k-points): 3 s on 4 vCPUs (Intel Xeon).", "Together these used 6.5 vCPU-hours."]}}